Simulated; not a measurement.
{"property": "capture of carriers at a defect's level", "host": "β-Si₃N₄", "formula": "Si3N4", "space_group": "P6_3/m", "defect": "O on a site of N next to an interstitial H", "symbol": "O_N–H_i", "level": "(+2/+1)", "lies_on": "site 1 of N's 2 kinds (3 Si at a mean 1.73 Å in the crystal)", "series": ["Capture at the levels of O_N–H_i in β-Si₃N₄", "Capture at the (+2/+1) level of O_N in β-Si₃N₄, alone and with a neighbouring defect", "Capture at the (+2/+1) level of H_i in β-Si₃N₄, alone and with a neighbouring defect"], "method": "Every value is calculated by DFT, and not measured, in our plane-wave PAW DFT code. Each is under its method's name: the screened hybrid HSE06; DD-r²SCAN, which is r²SCAN with a share of 1/ε∞ = 0.248 of unscreened exact exchange; the middle-range hybrid HISS; or plain r²SCAN, whose gap is too narrow. The cell has 168 sites, on r²SCAN's lattice, with one mean-value k-point and smooth cutoffs centred on 510 eV (HSE06 and HISS) and 540 eV (DD-r²SCAN and r²SCAN). Each charge's start came from a search of many sites, shapes and spins in r²SCAN and HSE06, on an earlier build. HSE06 relaxed those starts. To find two states that a downhill path joins, one charge's structure is then given the other charge and relaxed. Each method relaxed both states at those spins, and followed each along the line through the minima, with closed shells kept unpolarised. Lower electronic states were searched for at both minima's structures, and not at the other points. The points take a looser SCF tolerance than the default, which moved a test's energy by under 0.2 meV. Where the carrier leaves its orbital on the defect, the difference of the two curves is extended as a straight line. Levels have Kumagai and Oba's correction (Phys. Rev. B 89, 195205), and count from that method's own band edges. The ions beyond the cell are added, as a second vibration that a point charge displaces, to the relaxation energies, Huang–Rhys factors, light, barriers and cross-sections. Cross-sections follow Alkauskas, Yan and Van de Walle (Phys. Rev. B 90, 075202), on each method's anharmonic curves. All take HSE06's electron–phonon coupling with the bands within 26 meV of the edge, uncorrected for the cell's charge, and a point charge's Sommerfeld factor at HSE06's harmonic mean mass. That analysis is by our own code. There is no spin–orbit coupling, dispersion term, vibrational entropy or narrowing of the gap by vibrations.", "lab_check": {"result": "This kind missed most of the marks that were set before it was compared with measurements. Only its levels passed. The figures are HSE06's, mostly for Si, Ge and GaN, and no gate oxide or silicon nitride was checked.", "levels": "Passed in HSE06 and DD-r²SCAN, and missed in the other two. 55 of 57 were found, and missed by 0.13 eV on average (10% of the gap), and by up to 0.67. DD-r²SCAN's missed by 0.13, HISS's by 0.18 and r²SCAN's by 0.28. Differences within a host missed by 0.14 eV, which is 90% of their mean size, though those over 0.2 eV had the right sign in 93% of pairs. The only three in oxides (Ga₂O₃ and ZnO) were all about 0.4 eV too shallow (34 to 71% of their depth). HSE06's gaps of GaN and AlN are 8% too narrow, and the other hybrids' 5 to 16% too wide. Oxides' gaps may be further off.", "relaxation_energies": "Missed. 20 were too large by 0.17 eV on average (53% of the measured mean), as an offset and not a factor, and the other hybrids' were larger still. In GaN about 0.07 eV of that comes from how the measured ones are defined. Changes within a host were good to 28%, and those over 0.1 eV had the right sign in 96% of pairs. Ten phonon energies were 37% too low, largely as they leave out the ions beyond the cell.", "light": "Missed. All 16 energies were too low, by 0.45 eV on average (17%; DD-r²SCAN's missed by 12% and HISS's by 11%) and by up to 1.3 in ZnO, though changes over 0.2 eV within a host all had the right sign. Ten widths in GaN were within 11% on average, but their order was unreliable.", "cross_sections": "Missed badly. 30 of 44 got a value. The 16 that release under three times their relaxation energy were off by a median factor of 10, and by up to 10⁵. The other 14 were off by a median factor of about 6,000, and by up to 10¹⁰ or more, nearly all too low, as were all 7 at attractive centres.", "barriers": "Missed. The cross-sections' own had a value for only 11, which missed by 0.02 eV on average, or as much as their size. Of the 16 classical barriers on the curves, 8 were under 0.1 eV, and the rest were 0.12 to 2.3 eV. So a high barrier or a small cross-section here doesn't show that the real capture is slow."}, "known_error": "A random sample, of 69 levels of 25 defects, was repeated in HSE06 in a cell about twice as large, at one k-point. In gaps over 2 eV the levels moved by 0.3% of the gap on average, the relaxation energies by 1.5% of their mean and the barriers by 5% of theirs. In narrower gaps those were 1.3%, 7% and 27%, the last mostly in a few cases. Cross-sections typically moved under twofold, but at worst by over 10⁵ (in Ge). By the later, fuller set of those repeats, about one in nine distances between the minima, and one in seven Huang–Rhys factors, moved by 10% or more. Searching 26 crossings in all coordinates changed their barriers by about 20% of their mean, and lowered 5 by over 0.1 eV. In a small cell, VASP's HSE06 repeated 172 sums of the two relaxation energies to 0.3% of their mean in the wider gaps, and to 0.5% in the narrower. In one more it ended in another electronic state, and was 55% higher. A barrier that rests on an extended curve is rough. Searching 61 defects again, with three times the random moves, found a lower state at 7 of their 183 stable charges (4%).", "definitions": "Q is the mass-weighted distance along the straight line from the higher charge's minimum (x = 0) to the lower's (x = 1). A charge's relaxation energy is its energy at the other's structure above its own minimum. Its phonon energy is from the cell's curvature along Q about that minimum, and its Huang–Rhys factor counts the phonons in its relaxation. A barrier on the curves is the least classical energy at which the two states meet, with the carrier at its band's edge. Tunnelling or a crossing off the line can make a real activation energy far lower, and a repulsive centre's field adds to it. Marcus's is (released − λ)²/4λ, for the mean relaxation energy λ, where the two are within twofold. A capture is inverted if it releases more than the final charge's relaxation energy. Light's energies are vertical ones, between the level and that band's edge. They're given where they lie in the gap and both charges keep the carrier on the defect, and don't show that it glows. A width is at half height, for a Gaussian. It takes one vibration along the line for all those in the cell, and so is narrower than they would give wherever soft and stiff ones both take part. A cross-section is for direct capture by many phonons alone, into one final structure, and is the coefficient over √(3kT/m), with the density-of-states mass. It leaves out capture through excited or hydrogen-like states, other vibrations, Auger capture and light, so a real one can be far larger. The carrier is taken to be in its band, though many oxides trap holes by themselves. A host's atom between the sites, with an empty site beside it, has sometimes just swung aside by about 1 Å, with its bonds whole. A small v is a vacancy.", "notes_with_values_in_HSE06_unless_they_name_another_method": ["Some of these results are doubtful; see the notes after them."], "band_gap_eV": {"HSE06": 5.77, "DD-r²SCAN": 6.95, "HISS": 6.62, "r²SCAN": 4.99}, "level_above_valence_band_eV": {"HSE06": 4.08, "DD-r²SCAN": 4.54, "HISS": 4.57, "r²SCAN": 3.42}, "distance_between_the_minima_u½Å": {"HSE06": 3.17, "DD-r²SCAN": 3.23, "HISS": 3.24, "r²SCAN": 3.15}, "longest_move_of_an_atom_Å": {"HSE06": 0.51, "DD-r²SCAN": 0.52, "HISS": 0.53, "r²SCAN": 0.51}, "part_of_each_relaxation_energy_from_ions_beyond_the_cell_eV": 0.21, "states": [{"charge": 2, "net_spin_μB": 0, "structure_in_HSE06": "One H lies between the sites, with 1 N at 1.03 Å. One O lies on a 3-fold site of N, with 1 H at 1.73 Å and 3 Si at 1.83 Å. Those two atoms are 1.73 Å apart.", "relaxation_energy_eV": {"HSE06": 2.08, "DD-r²SCAN": 2.15, "HISS": 2.19, "r²SCAN": 2.03}, "phonon_energy_meV": {"HSE06": 55, "DD-r²SCAN": 56, "HISS": 56, "r²SCAN": 54}, "Huang_Rhys_factor": {"HSE06": 36.0, "DD-r²SCAN": 36.0, "HISS": 37.0, "r²SCAN": 35.0}}, {"charge": 1, "net_spin_μB": 1, "structure_in_HSE06": "One H lies between the sites, with 1 N at 1.04 Å. One O lies 0.51 Å from a 3-fold site of N, with 2 Si at 1.65 Å and 1 H at 1.73 Å. Those two atoms are 1.73 Å apart.", "relaxation_is_a_rough_one_from_an_extended_curve_in": "HSE06, HISS and r²SCAN", "relaxation_energy_eV": {"HSE06": 1.92, "DD-r²SCAN": 1.7, "HISS": 2.39, "r²SCAN": 1.88}, "phonon_energy_meV": {"HSE06": 41, "DD-r²SCAN": 42, "HISS": 43, "r²SCAN": 40}, "Huang_Rhys_factor": {"HSE06": 44.0, "DD-r²SCAN": 37.0, "HISS": 53.0, "r²SCAN": 43.0}}], "electron_capture": {"reaction": "O_N–H_i(+2) + e⁻ → O_N–H_i(+1)", "centre": "attractive", "energy_released_eV": {"HSE06": 1.69, "DD-r²SCAN": 2.41, "HISS": 2.05, "r²SCAN": 1.57}, "barrier_rests_on_an_extended_curve_in": "HSE06, HISS and r²SCAN", "barrier_on_the_curves_eV": {"HSE06": 0.01, "DD-r²SCAN": "not found, as the level stops moving", "HISS": 0.02, "r²SCAN": 0.02}, "Marcus's_barrier_eV": {"HSE06": 0.01, "DD-r²SCAN": 0.03, "HISS": 0.01, "r²SCAN": 0.02}, "emitted_light_eV": {"DD-r²SCAN": 0.71}, "absorbed_light_that_frees_the_carrier_eV": {"HSE06": 3.77, "DD-r²SCAN": 4.56, "HISS": 4.24, "r²SCAN": 3.6}, "doubts_on_the_cross_section": "A value over 6.0e-14 cm² passes what s-wave scattering allows at 300 K, so it only shows that the capture is very fast.", "direct_multiphonon_cross_section_at_300_K_cm²": {"HSE06": 8.3e-14, "HISS": 6.2e-14, "r²SCAN": 6.5e-14}, "its_range_among_the_hybrids_in_decades": 0.1, "in_HSE06": {"coupling_eV_per_u½Å": 0.016, "coupling_taken_at": "O_N–H_i(+1)", "Sommerfeld_factor_at_300_K": 29.0, "coefficient_at_300_K_cm³_per_s": 1.1e-06, "cross_section_cm²": {"150 K": 1.8e-13, "450 K": 5.1e-14}, "its_activation_energy_near_300_K_eV": -0.03}}, "hole_capture": {"reaction": "O_N–H_i(+1) + h⁺ → O_N–H_i(+2)", "centre": "repulsive", "energy_released_eV": {"HSE06": 4.08, "DD-r²SCAN": 4.54, "HISS": 4.57, "r²SCAN": 3.42}, "Marcus's_barrier_eV": {"HSE06": 0.54, "DD-r²SCAN": 0.89, "HISS": 0.57, "r²SCAN": 0.28}, "emitted_light_eV": {"HSE06": 2.0, "DD-r²SCAN": 2.39, "HISS": 2.38, "r²SCAN": 1.39}, "its_width_at_0_K_eV": {"HSE06": 0.63, "DD-r²SCAN": 0.63, "HISS": 0.64, "r²SCAN": 0.62}, "absorbed_light_that_frees_the_carrier_eV": {"DD-r²SCAN": 6.24}, "direct_multiphonon_cross_section_at_300_K_cm²": {"HSE06": "under 1e-24", "DD-r²SCAN": "under 1e-24", "HISS": "under 1e-24", "r²SCAN": 2e-24}, "in_HSE06": {"coupling_eV_per_u½Å": 0.0092, "coupling_taken_at": "O_N–H_i(+1)", "Sommerfeld_factor_at_300_K": 0.00019}}, "agreement_between_methods": {"the_level_lies": {"in the gap's upper half": "HSE06, DD-r²SCAN, HISS and r²SCAN"}, "the_lower_barrier_on_the_curves_is": {"the electron's": "HSE06, HISS and r²SCAN"}, "the_electron's_capture_is": {"not inverted": "HSE06, HISS and r²SCAN", "inverted": "DD-r²SCAN"}, "the_hole's_capture_is": {"inverted": "HSE06, DD-r²SCAN, HISS and r²SCAN"}, "range_of_λ_among_the_hybrids_as_percent_of_its_mean": 18}, "atoms_in_HSE06": {"orbital_that_takes_the_carrier": "By Löwdin's projections at x = 0.4 and one k-point, which can make like atoms differ, it has 46% on Si1 (mostly p), 11% on O1 (mostly s) and 6% on N4 (mostly p), and 4% on the half of the atoms that is furthest from the defect.", "bonds_and_near_distances_that_change_most_Å_from_+2_to_+1": ["Si1–O1 1.833 → 2.491", "Si3–O1 1.833 → 1.649", "Si2–O1 1.833 → 1.651", "Si8–N2 1.772 → 1.723", "Si7–N4 1.758 → 1.719", "Si1–N5 1.694 → 1.733"], "columns": "atom | place at x = 0, in Å from the defect's middle | move to x = 1, in Å | moments at x = 0 and 1, in μB | Bader charges likewise", "nearest_atoms": ["H1 | 0.00 0.00 -0.86 | 0.04 0.01 0.08 | 0.00 0.02 | 0.42 0.45", "O1 | 0.00 0.00 0.86 | -0.46 -0.20 -0.01 | 0.00 0.12 | -1.70 -1.69", "N1 | 0.00 0.00 -1.89 | 0.03 -0.01 0.06 | 0.00 0.01 | -2.06 -2.09", "Si1 | 1.68 0.72 0.91 | 0.13 0.08 -0.04 | 0.00 0.46 | 3.19 2.46", "Si2 | -1.47 1.10 0.91 | -0.09 -0.06 0.00 | 0.00 0.01 | 3.19 3.23", "Si3 | -0.21 -1.82 0.91 | -0.08 -0.02 0.00 | 0.00 0.02 | 3.19 3.22", "Si4 | -0.21 -1.82 -2.04 | 0.00 -0.01 0.02 | 0.00 0.00 | 3.18 3.18", "Si5 | -1.48 1.09 -2.04 | 0.02 -0.02 0.03 | 0.00 0.00 | 3.18 3.18", "Si6 | 1.68 0.73 -2.04 | 0.04 0.01 0.03 | 0.00 0.02 | 3.18 3.18", "N2 | 2.41 0.22 -0.56 | 0.18 0.10 -0.05 | 0.00 0.07 | -2.38 -2.40", "N3 | -2.77 0.00 0.89 | -0.20 0.09 0.00 | 0.00 0.01 | -2.38 -2.40", "N4 | 1.38 2.40 0.89 | 0.15 0.11 0.00 | 0.00 0.08 | -2.38 -2.40", "N5 | 2.42 0.21 2.35 | 0.12 0.08 0.01 | 0.00 0.05 | -2.39 -2.40", "Si7 | 1.38 3.36 2.36 | 0.03 0.03 0.00 | 0.00 0.01 | 3.19 3.20", "Si8 | 4.03 -0.49 -0.56 | 0.07 -0.01 -0.02 | 0.00 0.01 | 3.19 3.19"]}, "curves_in_HSE06": {"columns": "x | Q in u½Å | the cell's energy in eV above its own minimum, of O_N–H_i(+2) | of O_N–H_i(+1). Brackets mark a point that the curve leaves out, as one charge's electrons are changing their state there or before it, and a dash one that wasn't obtained.", "points": ["-0.62 | -1.98 | 2.675 | (3.542)", "-0.50 | -1.58 | 1.462 | (2.439)", "-0.36 | -1.15 | 0.648 | (1.718)", "-0.23 | -0.72 | 0.221 | (1.345)", "0.00 | 0.00 | 0.000 | (1.114)", "0.20 | 0.63 | 0.117 | (0.987)", "0.40 | 1.27 | 0.408 | 0.674", "0.60 | 1.90 | 0.815 | 0.321", "0.80 | 2.53 | 1.308 | 0.081", "1.00 | 3.17 | 1.870 | 0.000", "1.26 | 4.00 | 2.696 | 0.132", "1.56 | 4.95 | 3.746 | 0.577", "1.90 | 6.02 | 5.019 | 1.365", "2.29 | 7.24 | 6.587 | 2.557"]}, "host_crystal": {"primitive_cell_Å": ["0.0000 0.0000 -2.9061", "3.8027 -6.5865 0.0000", "-7.6055 0.0000 0.0000"], "supercell_matrix": [[0, 2, 1], [0, 1, -1], [-4, -1, 0]], "nearest_image_Å": 13.2, "means_over_directions_in_r²SCAN": {"optical_permittivity": 4.02, "static_permittivity": 7.75, "mean_longitudinal_optical_phonon_meV": 130}, "masses_of_one_band_and_valley_in_HSE06": {"electron": {"density_of_states": 0.71, "harmonic_mean": 0.47}, "hole": {"density_of_states": 1.0, "harmonic_mean": 0.96}}}, "notes_on_the_results": {"notes_with_values_in_HSE06_unless_they_name_another_method": ["O_N–H_i(+1) is never the lowest charge (a negative U), by at least 2.49 eV: +2 and 0 are equal at 1.59 eV from the valence band's edge.", "In the search for starts this pair at +2 and +1 lay above its separated parts at every Fermi level, so there it isn't bound, and would last only while they can't move.", "In HSE06, DD-r²SCAN, HISS and r²SCAN the carrier changes its orbital on the defect between the minima. The curves keep to one orbital, so barriers beyond that change are less sure.", "In DD-r²SCAN the level stops moving along the line before it reaches the conduction band. An excited state, which an extended curve may follow, or other motions could still take it there, so this doesn't show that electrons are captured slowly."]}, "run_times": ["HSE06 relaxation and search for lower electronic states in our DFT code, 3 runs (169 atoms): 19 to 21 s each on one H100.", "HSE06 in our DFT code: both charges' relaxations, the points of both curves, and the searches for lower electronic states (169 atoms): 168 s on one H100.", "HSE06 relaxation of the perfect supercell, and band edges in the primitive cell, in our DFT code (168 atoms): 12 s on one H200.", "HSE06 electron–phonon couplings with the band edges in our DFT code (169 atoms): 106 s on one H100.", "DD-r²SCAN in our DFT code: both charges' relaxations, the points of both curves, and the searches for lower electronic states (169 atoms): 174 s on one H100.", "DD-r²SCAN relaxation of the perfect supercell, and band edges in the primitive cell, in our DFT code (168 atoms): 16 s on one H200.", "HISS in our DFT code: both charges' relaxations, the points of both curves, and the searches for lower electronic states (169 atoms): 181 s on one H100.", "HISS relaxation of the perfect supercell, and band edges in the primitive cell, in our DFT code (168 atoms): 27 s on one H200.", "r²SCAN in our DFT code: both charges' relaxations, the points of both curves, and the searches for lower electronic states (169 atoms): 623 s on 32 vCPUs (AMD EPYC 9755).", "r²SCAN relaxation of the perfect supercell, and band edges in the primitive cell, in our DFT code (168 atoms): 9 s on 32 vCPUs (AMD EPYC)."]}